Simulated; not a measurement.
{"formula": "Tl3AmS3", "space_group": "P2_1/m", "property": "magnetic ground state among collinear orders", "method": {"name": "r²SCAN+rVV10", "program": "dft", "known_error": "On compounds of Ce, Yb and the actinides in our tests, it told rightly whether a magnet has a net moment or is an antiferromagnet in 29 of 41, and gave moments to 30 of 43 that have no magnetic order."}, "notes": ["The moments are spins alone, and a site's is that within a sphere whose radius is about 0.4 of its atom's shortest bond.", "A label such as S1 counts that element's sites, in the structure's order.", "The values with spin–orbit coupling rest on a further run, with no atom moved and the spins started along c. All the others leave it out.", "The polarisation is averaged over about 0.1 eV.", "Nearly all the compounds of Am from which the hull is built are copies of like elements' compounds, so a missing competing phase is likelier than usual.", "A partly filled 5f shell has several states in r²SCAN, and a calculation can end in one that is up to 0.1 eV per atom above the lowest, with another gap and another ranking of the magnetic orders. In our tests against measurement, r²SCAN bound trivalent americium too weakly, by about 0.8 eV for each Am atom, and tetravalent by 0.4. So it can make americium divalent where it really isn't.", "The moments on americium are the spins alone, without the orbital moment. In trivalent americium, the usual kind, the orbital moment cancels the spin, so americium may really have no moment.", "r²SCAN+rVV10 can give a metal moments that are too large, or that the real one lacks, and can choose the wrong order."], "caution": "Some of these results are doubtful; see the notes after them.", "values": {"magnetic_order": "ferromagnetic", "kind_of_order_is_decided_in_this_method": false, "net_moment_μB_per_formula_unit": 6.0, "magnetisation_T": 0.34, "site_moments_μB": {"Am": 5.86, "S1": -0.09, "S2": -0.04, "S3": -0.13}, "spin_polarisation_at_fermi_level_percent": 100, "whole_band_gap_of_the_insulating_spin_eV": 1.49, "with_spin_orbit": {"sizes_of_spin_moments_μB": {"Am": 5.64}, "net_spin_moment_μB_per_formula_unit": 5.84}, "without_it_on_the_same_k_points": {"sizes_of_spin_moments_μB": {"Am": 5.85}, "net_spin_moment_μB_per_formula_unit": 6.0}, "list_of_orders": [{"order": "parallel spins", "energy_meV_per_magnetic_atom": 0}, {"order": "spins opposed in none of the Am–Am pairs at 4.11 Å, none at 7.11 Å and all at 9.20 Å", "energy_meV_per_magnetic_atom": 1.6}, {"order": "spins opposed in none of the Am–Am pairs at 4.11 Å, half at 7.11 Å and none at 9.20 Å", "energy_meV_per_magnetic_atom": 1.8}, {"order": "spins opposed in none of the Am–Am pairs at 4.11 Å, half at 7.11 Å and all at 9.20 Å", "energy_meV_per_magnetic_atom": 3.2}]}, "structure": {"cell": {"a": 8.516, "b": 4.103, "c": 11.742, "beta": 96.66}, "sites": [["Tl", "2e", 0.1089, 0.25, 0.3538], ["Tl", "2e", 0.1745, 0.25, 0.857], ["Tl", "2e", 0.6621, 0.25, 0.8818], ["Am", "2e", 0.615, 0.25, 0.3824], ["S", "2e", 0.1644, 0.25, 0.6057], ["S", "2e", 0.5829, 0.25, 0.1453], ["S", "2e", 0.6058, 0.25, 0.6176]], "relaxed_in": "r²SCAN+rVV10", "starting_structure": "a guess, made by putting other elements into another crystal's structure, with its cell estimated from like compounds, by learned potentials and a fit to DFT's volumes"}, "ground_state": {"method": "r²SCAN+rVV10", "program": "dft", "energy_above_hull_meV_per_atom": 4}, "notes_on_the_results": {"notes": ["By their coarse meshes of k-points, the list's energies can be several meV off.", "The magnetic order is undecided, since the lowest states are too close to rank with confidence. One of them has opposed spins and no net moment, and the values are for another.", "This is the lowest state found from ten collinear starts. The list's distances and energies, per Am, are from rougher runs with fewer k-points, on the structure relaxed from parallel spins. With the two compared states relaxed and with the full k-points, the best other state lies 1.7 meV per Am higher. The list leaves out further states, from +29 up.", "It is a half-metal, with its gap in the minority spin. r²SCAN puts the filled 5f levels of americium too high and the empty ones too low, which can close a gap, and then makes its magnetic order and spin polarisation unreliable."]}}